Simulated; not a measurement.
{"formula": "BiCoF5", "space_group": "C2/c", "property": "refractive index and optical absorption", "method": {"name": "r²SCAN+U by independent particles, moved to HSE06's gap, without excitons, local fields, phonons or spin–orbit coupling", "program": "dft", "known_error": "We have no test on magnets, and in our tests on 54 other crystals with direct gaps over 1.2 eV, it missed the refractive index measured below the gap by 3% on average."}, "notes": ["In a magnet one shift for all transitions is crude, and those within an ion's own shell, which colour many such crystals, are missing. If p, d or f levels of Bi form a band edge, spin–orbit coupling mixes them, which can brighten a weak or forbidden transition, though not one that parity forbids, and can shrink the spread between polarisations.", "Spin–orbit coupling, which is left out, narrows the band gap by an estimated 0.62 eV, and may move the onsets by as much.", "The onsets share the error of HSE06's gap. In our tests on 44 magnetic insulators of 3d metals, HSE06 missed the measured gap, mostly an edge of absorption, by 0.7 eV on average, and was usually too wide.", "Coordinates of k are in the reciprocal axes of the conventional cell.", "The remaining notes are on the crystal's structure and ground state.", "In our tests on five chlorides and bromides, the gap in r²SCAN with a U was up to 1.5 eV too narrow. We have tested no fluoride, whose gap may be several eV too narrow.", "With spin–orbit coupling a gap in r²SCAN+U is usually too narrow, so it needn't be nearer the real one than the gap without.", "r²SCAN+U can choose the wrong magnetic order, or give one to a crystal that really has none."], "structure": {"cell": {"a": 9.206, "b": 6.757, "c": 7.74, "beta": 114.67}, "sites": [["Bi", "4e", 0, 0.4462, 0.25], ["Co", "4a", 0, 0, 0], ["F", "4e", 0, 0.0985, 0.25], ["F", "8f", 0.0083, 0.307, 0.9645], ["F", "8f", 0.2361, 0.0186, 0.6228]], "relaxed_in": "r²SCAN+U (U = 2.3 eV on Co)", "starting_structure": "a calculated one from the Alexandria database"}, "values": {"refractive_index_at_long_wavelengths": 1.64, "electronic_permittivity": 2.69, "refractive_index_at_589_nm": 1.66, "refractive_index_at_589_nm_by_polarisation": {"along b": 1.65, "along c": 1.65, "perpendicular to the bc plane": 1.69}, "birefringence_at_long_wavelengths": 0.033, "birefringence_at_589_nm": 0.037, "abbe_number": 38, "onset_of_direct_absorption_at_1_per_μm_eV": 5.18, "onset_above_band_gap_eV": 0.47, "onset_of_direct_absorption_at_10_per_μm_eV": 5.81, "direct_absorption_at_589_nm_per_μm": 0, "efficiency_of_an_ideal_solar_cell_0.5_μm_thick_by_direct_absorption_percent": 0.0}, "ground_state": {"method": "r²SCAN+U", "program": "dft", "energy_above_hull_meV_per_atom": 65, "magnetic_order": "antiferromagnetic"}, "notes_on_the_results": {"notes": ["Every transition is moved up by 0.83 eV, which makes the least direct gap 4.78 eV, as in HSE06. The band gap in HSE06 is 4.72 eV, and without phonons nothing is absorbed between the two.", "The transition across r²SCAN+U's least direct gap, at the zone-boundary point k = (0.5, 0.5, 0), is forbidden or nearly so: its Kane energy 2|p|²/m is under 0.01 eV. The first transition at that point whose mean Kane energy is 1 eV or more lies 2.03 eV higher.", "Direct absorption that is under 1 per μm, but can still matter in a thick piece, begins at the least direct gap of 4.78 eV.", "Some polarisation reaches 1 per μm at 5.04 eV, and at 5.29 eV all of them do, a spread of 0.25 eV. The first polarisation lies nearly perpendicular to the bc plane and the last at 16° from c, 78° apart.", "Up to 12 eV, the mean ε₂, smoothed, has peaks of 3.4 at 7.7 eV and 3.2 at 9.2 eV."]}, "run_times": {"this_property": ["HSE06 single point with band energies (14 atoms, 30 k-points, bands at 6 k-points, spin-polarised): 78 s on 16 vCPUs (AMD EPYC).", "r²SCAN+U single point with independent-particle optics, 2 runs (14 atoms, 192 k-points, spin-polarised): 77 s (1 k-point for the optics, 36 empty bands) and 17 min (56 empty bands) on 16 vCPUs (AMD EPYC).", "Together these used 5.1 vCPU-hours."]}}